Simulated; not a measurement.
{"formula": "Cs6TeBr4", "space_group": "Cmcm", "property": "relaxed structure and formation energy", "method": {"name": "r²SCAN+rVV10", "program": "dft"}, "notes": ["A learned potential took the relaxation's first steps, and DFT finished it. No distortion of lower symmetry was looked for, except any that an order of spins or orbitals brings, so the crystal may be unstable against one.", "The values with spin–orbit coupling rest on a further run, with no atom moved. All the others leave it out.", "The hull is built from a list of measured and predicted phases of these elements, in the same method. Most of those were relaxed by a learned potential and then loosely by DFT, which in a few left the potential's cell as it was.", "A label such as Cs1 counts that element's sites, in the structure's order.", "The formation energy is relative to bcc Cs, trigonal Te and solid Br₂.", "Our list of phases has no other structure of this formula, so none was compared.", "The gap in r²SCAN+rVV10 is typically 20 to 30% too narrow, by our tests."], "structure": {"cell": {"a": 5.224, "b": 16.565, "c": 25.282}, "sites": [["Cs", "4a", 0, 0, 0], ["Cs", "4c", 0, 0.1845, 0.25], ["Cs", "8f", 0, 0.2651, 0.5929], ["Cs", "8f", 0, 0.4485, 0.1655], ["Te", "4c", 0, 0.8403, 0.25], ["Br", "8f", 0, 0.0917, 0.1261], ["Br", "8f", 0, 0.3594, 0.0376]], "relaxed_in": "r²SCAN+rVV10", "before_relaxation": {"source": "a calculated one from the Alexandria database", "space_group": "Cmcm", "cell": {"a": 5.246, "b": 17.336, "c": 25.773}, "sites": [["Cs", "4a", 0, 0, 0], ["Cs", "4c", 0, 0.191, 0.25], ["Cs", "8f", 0, 0.2679, 0.5907], ["Cs", "8f", 0, 0.4478, 0.1662], ["Te", "4c", 0, 0.8413, 0.25], ["Br", "8f", 0, 0.0927, 0.1275], ["Br", "8f", 0, 0.3608, 0.0395]]}}, "values": {"formation_energy_eV_per_atom": -1.78, "energy_above_hull_meV_per_atom": 61, "cohesive_energy_eV_per_atom": 2.97, "band_gap_eV": 2.01, "gap_is_direct": false, "least_direct_gap_eV": 2.02, "density_g_per_cm3": 3.78, "volume_Å3_per_atom": 49.72, "magnetic_order": "none", "formation_energy_with_spin_orbit_eV_per_atom": -1.777, "band_gap_with_spin_orbit_eV": 1.91, "least_direct_gap_with_spin_orbit_eV": 1.91, "dimensions_of_bonding": 3, "is_polar": false, "nearest_neighbours_Å": {"Cs–Br": 3.49, "Cs–Te": 3.67}, "neighbours": {"Cs1": "6 Br (2 at 3.53 and 4 at 3.63 Å) [CsBr₆ octahedron]", "Cs2": "2 Br at 3.49 Å and 2 Te at 3.67 Å [CsBr₂Te₂, with angles of 91, 108 and 128°]", "Cs3": "5 Br (2 at 3.61, 2 at 3.63 and 1 at 3.65 Å) and 1 Te at 4.34 Å [CsBr₅Te octahedron, angles 84 to 97°]", "Cs4": "3 Br (1 at 3.56 and 2 at 3.67 Å) and 2 Te at 3.82 Å [CsBr₃Te₂ square pyramid]", "Te": "8 Cs (2 at 3.67, 4 at 3.82 and 2 at 4.34 Å)", "Br1 and Br2": "6 Cs at 3.49 to 3.67 Å"}, "lowest_mixture_of_other_formulas": [{"formula": "CsBr", "space_group": "Pm-3m", "share_of_atoms": 0.727, "formation_energy_eV_per_atom": -2.06, "structure_is_from": "the Materials Project"}, {"formula": "Cs2Te", "space_group": "Pnma", "share_of_atoms": 0.273, "formation_energy_eV_per_atom": -1.257, "structure_is_from": "the Materials Project"}], "energy_above_that_mixture_meV_per_atom": 61}, "notes_on_the_results": {"notes": ["The relaxed crystal is itself among the listed phases, one from Alexandria.", "No moments survive from a start with parallel spins.", "The band gap is indirect, from the zone-boundary point k = (0, 1, 0) to Γ. The least direct gap lies at Γ. Here k is in the reciprocal axes of the conventional cell."], "on_the_method": {"known_error": "On compounds with a large volume per atom in our tests, it missed measured formation enthalpies by 0.06 eV per atom and volumes by 1.7% on average. Its competing phases and elements may have used any of our builds. Put on one zero, their energies agreed within 0.13 meV per atom in nine of ten, but about one magnetic run in fifty ended in another state."}}, "run_times": {"relaxation_and_ground_state": ["The learned potential PET-MAD, first guess at the structure, which DFT may not use (22 atoms): 10 s on 4 vCPUs (Intel Xeon).", "r²SCAN+rVV10 single point (22 atoms, 12 k-points, spin-polarised): 21 s on 16 vCPUs (Intel Xeon).", "r²SCAN+rVV10 single point (22 atoms, 12 k-points): 22 s on 4 vCPUs (Intel Xeon).", "r²SCAN+rVV10 relaxation, 2 runs (22 atoms): 16 s (40 k-points, 2 steps) and 40 s (12 k-points, 7 steps) on 16 vCPUs (Intel Xeon).", "r²SCAN+rVV10 single point with band energies, 2 runs (22 atoms, 12 k-points): 16 s (bands at 29 k-points) and 23 s (bands at 16 k-points) on 16 vCPUs (Intel Xeon).", "r²SCAN+rVV10+SOC single point with band energies (22 atoms, 12 k-points, bands at 9 k-points): 55 s on 16 vCPUs (Intel Xeon).", "Together these used 48 vCPU-minutes."]}}